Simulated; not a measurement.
{"formula": "LaAsO4", "space_group": "I4_1/a", "property": "point defect", "of": {"defect": "W on As's site"}, "method": {"name": "r²SCAN supercell at one k-point, searched from several starting structures in PBEsol, corrected for its size, and set against HSE06's band edges", "program": "VASP 6.6.1, with our DFT code for the band edges and the permittivity, and pydefect 0.10.1 for the correction"}, "notes": ["Charges from +1 to −3 were calculated, in a supercell of 60 atoms whose images lie 10.1 Å apart. There, at one mean-value k-point, away from Γ, VASP relaxed 17 defect structures with PBEsol, and then, with r²SCAN, the best at each charge that the defect held. A relaxation stops, often at its first step in the second functional, once it is predicted to gain under 4 meV more in the first or 8 meV in the second, and that gain is counted. One that runs out of steps may have up to 50 meV left. The size correction (after Kumagai and Oba) uses a static permittivity of 12.6 to 15.5 by axis.", "Each charge's spin was chosen at a k-point that splits degenerate levels, and in PBEsol unless another came close there, so a higher one may be the true one. Only the nearest neighbours are listed, so longer bonds may be left out.", "Spin–orbit coupling is left out, though it is strong in the 5d shell of W, so any level or spin that involves that shell is less sure.", "The remaining notes are on the crystal's structure and ground state.", "A real form can lie above another if it is made at high pressure or temperature. DFT can also misrank two forms, as r²SCAN puts rutile above anatase, and hcp Co above bcc.", "The gap in r²SCAN is typically 20 to 30% too narrow, by our tests."], "caution": "Some of these results are doubtful; see the notes after them.", "structure": {"origin_choice": 2, "cell": {"a": 5.189, "c": 11.881}, "sites": [["La", "4a", 0, 0.25, 0.125], ["As", "4b", 0, 0.25, 0.625], ["O", "16f", 0.129, 0.0061, 0.7014]], "relaxed_in": "r²SCAN", "starting_structure": "a calculated one from the Materials Project"}, "values": {"stable_charges": null, "transition_levels": null}, "ground_state": {"method": "r²SCAN", "program": "our DFT code", "energy_above_hull_meV_per_atom": 8, "magnetic_order": "none"}, "notes_on_the_results": {"notes": ["The band edges are HSE06's, by our DFT code, 6.3 eV apart. Aligned by the mean electrostatic potential, HSE06's valence-band top lies 0.80 eV below r²SCAN's, and its conduction-band bottom 0.52 eV above r²SCAN's, whose gap is 4.96 eV with the supercell's settings. Unless it is said below, a deep level stays put while those edges move, so its depth changes by that edge's shift.", "The defect's levels aren't settled, since at a charge of −3 the whole cell rearranged. Started from the same rearrangement, the perfect supercell gains nothing that matters in PBEsol, so the rearrangement is the defect's own, and reaches too far for this cell.", "The study goes on without counting those runs of the defect, so none of the numbers below is settled. That leaves no calculated state at a charge of −3, though one there may be stable. It may lie far lower, so any formation energy below may be far too high, and any charge beyond those that were calculated is a guess. As the Fermi level rises through the gap, the defect's charge goes from +1 to 0, then −1, then −2. (+1/0) lies 4.13 eV above the valence-band top and 2.15 eV below the conduction-band bottom: its electron traps itself on a single W (one with 4 O neighbours). That comes from the closed shell's own orbital, counted from the band edge, which avoids the self-interaction that spreads such a carrier. This level moves with that edge, so HSE06's shift is no part of its depth. (0/−1) lies 4.31 eV above the valence-band top and 1.97 eV below the conduction-band bottom. (−1/−2) lies 5.33 eV above the valence-band top and 0.95 eV below the conduction-band bottom. A missing state could only deepen the donor level.", "At a charge of +1, it has 4 O at 1.79 Å, where As had 4 O at 1.70 Å. At a charge of −1, it has 5 O at 1.82 to 1.94 Å, where As had 4 O at 1.70 Å, and lies 0.3 Å off the site, and one O atom has moved 1.1 Å towards the defect's site. At a charge of −2, with one unpaired electron and 82% of the atoms' spin on one W, it has 5 O at 1.85 to 2.03 Å, where As had 4 O at 1.70 Å, and lies 0.3 Å off the site, and one O atom has moved 1.0 Å towards the defect's site. At a charge of 0 the defect has the trapped electron. 69% of its orbital is on one W, with 13% in all on two O nearby. The W's 4 bonds to O, of 1.79 Å, lengthen by 0.06 Å.", "Formation energy, not settled: 0.11 eV with the Fermi level in mid-gap (−3.03 eV at the valence-band top and −1.82 eV at the conduction-band bottom), under the conditions of growth that favour the defect most, with chemical potentials, counted from the elements at 0 K, of −2.96 eV for W and 0.00 eV for As, in equilibrium with solid LaAsO₃ from the Materials Project and solid La₂W₂O₉ from the Materials Project. Where the energy is below zero, the defect would form until it had moved the Fermi level.", "At a charge of 0 the defect can capture a hole from the valence-band top, which frees 4.13 eV. Its luminescence isn't settled, since its levels aren't, so these numbers are only for information. The atoms then move, by 2.1 amu^½ Å in mass-weighted distance, and give 1.09 eV to phonons, so the emission peaks at 3.04 eV. Of that relaxation, 0.43 eV is the correction for the cell's size, mostly for the ions' polarisation beyond it. The motion and its forces are only those within the cell. By the forces that set off that motion, the phonons' mean energy is 84 meV, and so the Huang–Rhys factor is 13. That makes the band 0.71 eV wide at half its height in the cold, and 0.74 eV at 300 K. The two states' parabolas cross 2.1 eV up, which is the classical barrier to capture without light. Any error in HSE06's gap passes into these energies.", "At a charge of −3 at least one starting structure didn't settle, or rearranged the whole cell, and is left out. Where W has a partly filled d or f shell, its levels are less sure, since r²SCAN misplaces such a shell. Much of the conduction-band bottom lies on La, whose 4f levels r²SCAN misplaces, so the defect's levels are less sure than usual.", "These further numbers aren't settled. A state at a charge of −3 isn't counted, since the whole cell rearranged. If it is counted, then by r²SCAN's own states, at +1, 0, −1, −2 and −3, without the trapped one, (−1/−3) lies 1.76 eV below the conduction-band bottom.", "The remaining notes are on the crystal's structure and ground state.", "The crystal lies 8 meV per atom above another structure of this formula, one from the Materials Project in space group P2_1/c."], "on_the_method": {"known_error": "Twenty donors' levels were 0.15 eV from measured ones on average, but the seven deeper than 0.1 eV were 0.4 off and the worst 1.4; formation energies were 0.5 eV off for Schottky and Frenkel pairs, nearly all in halides, and a like calculation of neutral oxygen vacancies was 0.8 eV off."}}, "run_times": {"this_property": ["Our DFT code, r²SCAN single point (12 atoms, 75 k-points): 8 s on 4 vCPUs (Intel Xeon).", "Our DFT code, HSE06 single point with band energies (12 atoms, 32 k-points, bands at 4 k-points): 36 s on 16 vCPUs (Intel Xeon).", "Our DFT code, r²SCAN single point with band energies (12 atoms, 128 k-points, bands at 4 k-points): 7 s on 4 vCPUs (Intel Xeon).", "Our DFT code, r²SCAN DFPT Γ-point phonons, permittivity and Born charges with their ground state (12 atoms, 75 k-points, further k-points of its own for the field's response): 13 s on 16 vCPUs (AMD EPYC).", "pydefect, finite-size charge corrections, 26 runs: 2 to 3 s each on 4 vCPUs, summing to 58 s.", "Its runs, timed or not, include those on the perfect crystal, and any on an element, but not those behind its hull of competing phases."]}}